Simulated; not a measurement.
{"formula": "La3TlC", "space_group": "Pm-3m", "property": "surface energy and work function", "of": {"face": "(1 1 1)", "terminations": ["C, with La3Tl at 1.51 Å beneath it as cut", "La3Tl, with C at 1.51 Å beneath it as cut"]}, "method": {"name": "r²SCAN on a slab", "program": "dft", "known_error": "In our r²SCAN tests, work functions were 0.2 eV too low on average and up to 0.7 (37 faces of 16 crystals), and five elements' mean surface energies within 21% of measurement; compounds' are untested."}, "notes": ["The surface stress is rough: in our test on one face of a metal, it went from 0.8 to 1.9 N/m with the mesh and the thickness.", "The cut breaks 12.6 La–La (3.71 Å), 12.6 La–Tl (3.71 Å) and 6.3 La–C (2.62 Å) bonds per nm², for the two new faces together.", "The slab's two sides differ, so its energy and stress are their means, and any pair of numbers is in the order of the terminations.", "The slab is bare and stoichiometric. A learned potential (PET-OMat) chose its cut and starting positions, from which r²SCAN relaxed it, with its middle held. A reconstruction may have been missed, and no other thickness was tried.", "The values leave out spin–orbit coupling."], "caution": "Some of these results are doubtful; see the notes after them.", "values": {"mean_surface_energy_J_per_m2": 0.95, "work_function_eV": [2.78, 3.05], "mean_tensile_surface_stress_averaged_over_directions_N_per_m": 0.9, "outer_atoms_move_out_from_slab_middle_A": [{"C": -2.1}, {"La": -0.11, "Tl": -0.25}]}, "structure": {"cell": {"a": 5.244}, "sites": [["La", "3c", 0, 0.5, 0.5], ["Tl", "1a", 0, 0, 0], ["C", "1b", 0.5, 0.5, 0.5]], "relaxed_in": "r²SCAN", "starting_structure": "a calculated one from the Materials Project", "slab": {"atoms": 25, "thickness_A": 15.1, "surface_cell": {"a": 7.42, "b": 7.42, "gamma": 60.0}}}, "ground_state": {"method": "r²SCAN", "program": "dft", "energy_above_hull_meV_per_atom": 0, "magnetic_order": "none"}, "notes_on_the_results": {"notes": ["Relaxing forms new Tl–C bonds of 2.44 Å.", "It moves C atoms by up to 2.1 Å, so the values are of a face that has rearranged, and may no longer end as it was cut.", "Another cut of this face gives 0.94 J/m²."]}, "run_times": {"this_property": ["The learned potential PET-OMat, first guess at the structure, which DFT may not use (5 atoms): 7 s on 4 vCPUs (AMD EPYC).", "The learned potential PET-OMat, screening and relaxations of candidate slabs, 3 runs (at most 112 atoms): from 41 s (1 face) to 3.2 min (7 faces) on 16 vCPUs (AMD EPYC), summing to 4.5 min.", "r²SCAN relaxation in a fixed cell, 4 runs (cell with vacuum): from 20 s (15 atoms, 49 k-points, 5 steps) to 69 s (50 atoms, 15 k-points, 6 steps) on 16 vCPUs (AMD EPYC), summing to 2.7 min.", "r²SCAN single point, 5 runs: from 18 s (15 atoms, 121 k-points, cell with vacuum) to 88 s (50 atoms, 40 k-points, cell with vacuum) on 16 vCPUs (AMD EPYC), summing to 4.2 min.", "r²SCAN single point, 3 runs (5 atoms): from 18 s (1,573 k-points) to 50 s (1,584 k-points) on 4 vCPUs (AMD EPYC), summing to 1.9 min.", "Together these used 3.2 vCPU-hours.", "These runs were for 4 cuts of its faces together."]}}